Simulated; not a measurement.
{"formula": "Ba8Te4Se3S", "space_group": "R-3m", "property": "band gap under pressure", "method": {"name": "r²SCAN+rVV10, from cells of slightly less and more volume with the shape and atoms relaxed, at 0 K", "program": "dft", "known_error": "In our tests of r²SCAN on nine mostly stiff crystals without moments, the gap's dE/d ln V was on average 1.0 eV from the measured one and its dE/dP 7 meV per GPa, though a soft crystal's error per GPa can be many times that."}, "notes": ["The slopes leave out spin–orbit coupling, which can change them.", "The remaining notes are on the crystal's structure and ground state.", "The gap in r²SCAN+rVV10 is typically 20 to 30% too narrow, by our tests.", "With spin–orbit coupling a gap in r²SCAN+rVV10 is usually too narrow, so it needn't be nearer the real one than the gap without."], "structure": {"cell": {"a": 9.579, "c": 23.565}, "sites": [["Ba", "6c", 0, 0, 0.245], ["Ba", "18h", 0.1648, 0.8352, 0.5775], ["Te", "3a", 0, 0, 0], ["Te", "9e", 0.5, 0, 0], ["Se", "9d", 0.5, 0, 0.5], ["S", "3b", 0, 0, 0.5]], "relaxed_in": "r²SCAN+rVV10", "starting_structure": "a calculated one from the Alexandria database"}, "values": {"gap_slope_with_pressure_meV_per_GPa": -53.4, "gap_slope_with_log_volume_eV": 1.96, "least_direct_gap_slope_with_log_volume_eV": null, "hydrostatic_bulk_modulus_GPa": 36.7}, "ground_state": {"method": "r²SCAN+rVV10", "program": "dft", "energy_above_hull_meV_per_atom": 19, "band_gap_eV": 1.94, "band_gap_with_spin_orbit_eV": 1.71, "magnetic_order": "none"}, "notes_on_the_results": {"notes": ["With 2% less and more volume (steps of 0.02 in ln V), and the shape and atoms relaxed, the pressure changes by +0.77 and −0.70 GPa, which is a bulk modulus of 36.7 GPa. Each 1% of volume changes a by 0.34% and c by 0.33%.", "The r²SCAN+rVV10 gap changes by −41 meV when squeezed and by +38 meV when stretched, so dE/d ln V is 1.96 eV and dE/dP is −53.4 meV per GPa.", "The least direct gap is given no slope, since the cell folds the bands of a smaller one."]}, "run_times": {"this_property": ["r²SCAN+rVV10 relaxation in a fixed cell, 5 runs (16 atoms, 4×4×4 k-mesh): from 11 s (1 step) to 21 s (3 steps) on 16 vCPUs, summing to 77 s.", "r²SCAN+rVV10 single point with band energies, 3 runs (16 atoms, 16 k-points, bands at 22 k-points): 10 to 12 s each on 16 vCPUs (AMD EPYC), summing to 32 s.", "Together these used 29 vCPU-minutes."]}}